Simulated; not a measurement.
{"formula": "KLiTe", "space_group": "P4/nmm", "property": "infrared spectrum", "method": {"name": "r²SCAN+rVV10, from the harmonic vibrations at Γ and the Born charges, with the response to a field in r²SCAN", "program": "dft", "known_error": "In our tests of r²SCAN on 200 measured infrared and Raman lines of 41 crystals, half of the frequencies were within 1.6% and nine in ten within 7%, soft ones worst, but no intensity was compared with a measurement."}, "notes": ["By symmetry, the optical modes are 2A1g + B1g + 3Eg, seen in Raman spectra alone; and 2A2u + 2Eu, seen in infrared spectra alone.", "Only a few kinds of bond are examined in naming a mode's motion, so it may also stretch others.", "The lines are at their harmonic, transverse frequencies. Stability away from Γ wasn't calculated. Intensities are areas, averaged over directions and for a mole of the formula as it's written. A relative one has the largest as 100, and is null where symmetry forbids the line. Brackets give the direction of the field that is absorbed. Only the main shares of the kinetic energy are given.", "The values leave out spin–orbit coupling.", "The remaining notes are on the crystal's structure and ground state.", "The gap in r²SCAN+rVV10 is typically 20 to 30% too narrow, by our tests.", "With spin–orbit coupling a gap in r²SCAN+rVV10 is usually too narrow, so it needn't be nearer the real one than the gap without."], "caution": "The crystal's structure or ground state is in some doubt; see the notes after the results.", "values": {"infrared_active_lines": 4, "strongest_line_cm-1": 259, "its_intensity_km_per_mol": 330, "total_intensity_km_per_mol": 535, "highest_polar_longitudinal_frequency_cm-1": 348, "lines": [{"frequency_cm-1": 71, "symmetry": "Eg", "relative_intensity": null, "raman_active": true, "kinetic_energy": "Te 80%, K 20%"}, {"frequency_cm-1": 94, "symmetry": "A1g", "relative_intensity": null, "raman_active": true, "kinetic_energy": "Te 100%"}, {"frequency_cm-1": 106, "symmetry": "A2u (∥ c)", "relative_intensity": 20, "raman_active": false, "kinetic_energy": "K 75%, Te 24%"}, {"frequency_cm-1": 111, "symmetry": "Eu (⊥ c)", "relative_intensity": 27, "raman_active": false, "kinetic_energy": "K 77%, Te 23%"}, {"frequency_cm-1": 116, "symmetry": "Eg", "relative_intensity": null, "raman_active": true, "kinetic_energy": "K 79%, Te 19%"}, {"frequency_cm-1": 117, "symmetry": "A1g", "relative_intensity": null, "raman_active": true, "kinetic_energy": "K 100%"}, {"frequency_cm-1": 259, "symmetry": "Eu (⊥ c)", "relative_intensity": 100, "raman_active": false, "kinetic_energy": "Li 96%", "motion": "stretches Li–Te"}, {"frequency_cm-1": 279, "symmetry": "B1g", "relative_intensity": null, "raman_active": true, "kinetic_energy": "Li 100%", "motion": "stretches Li–Te"}, {"frequency_cm-1": 291, "symmetry": "Eg", "relative_intensity": null, "raman_active": true, "kinetic_energy": "Li 98%", "motion": "stretches Li–Te"}, {"frequency_cm-1": 337, "symmetry": "A2u (∥ c)", "relative_intensity": 15, "raman_active": false, "kinetic_energy": "Li 96%", "motion": "stretches Li–Te"}]}, "structure": {"origin_choice": 2, "cell": {"a": 4.806, "c": 7.647}, "sites": [["K", "2c", 0.25, 0.25, 0.3355], ["Li", "2a", 0.75, 0.25, 0], ["Te", "2c", 0.25, 0.25, 0.7999]], "relaxed_in": "r²SCAN+rVV10", "starting_structure": "a measured one from the Crystallography Open Database"}, "ground_state": {"method": "r²SCAN+rVV10", "program": "dft", "energy_above_hull_meV_per_atom": 0, "magnetic_order": "none"}, "notes_on_the_results": {"notes": ["The Born charges, as means over directions and each element's atoms, are 1.10 for K, 0.89 for Li and −2.00 for Te.", "The remaining notes are on the crystal's structure and ground state.", "Learned potentials relaxed some other structures of this formula and put them higher, and DFT didn't calculate them, so one may still be lower."]}, "run_times": {"this_property": ["r²SCAN+rVV10 finite-difference Γ-point phonons with their ground state (6 atoms, 75 k-points): 11 s on 16 vCPUs (Intel Xeon).", "r²SCAN DFPT permittivity and Born charges with their ground state (6 atoms, 75 k-points, further k-points of its own for the field's response): 20 s on 4 vCPUs (Intel Xeon).", "Together these used 4.3 vCPU-minutes."]}}